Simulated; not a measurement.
{"formula": "P3N5", "space_group": "C2/c", "property": "point defect", "of": {"defect": "N vacancy", "site": ["N", "8f", 0.1315, 0.3612, 0.1914]}, "method": {"name": "HSE06 supercell at one k-point, with the atoms held where r²SCAN left them after a search in PBEsol, and corrected for its size", "program": "VASP 6.6.1, with our DFT code for the band gap and the permittivities, and pydefect 0.10.1 for the correction", "known_error": "Seven anion vacancies' levels were 0.5 eV from measured ones on average."}, "notes": ["Only the nearest neighbours are listed, so longer bonds may be left out.", "The remaining notes are on the crystal's structure and ground state.", "A measured crystal that otherwise matches it is reported with a distortion to a lower symmetry, which the calculated one lacks.", "The gap in r²SCAN is typically 20 to 30% too narrow, by our tests."], "caution": "Some of these results are doubtful; see the notes after them.", "structure": {"cell": {"a": 8.132, "b": 5.862, "c": 9.183, "beta": 115.73}, "sites": [["P", "4e", 0, 0.4825, 0.25], ["P", "8f", 0.134, 0.2041, 0.0551], ["N", "4a", 0, 0, 0], ["N", "8f", 0.1315, 0.3612, 0.1914], ["N", "8f", 0.1448, 0.3554, 0.9001]], "relaxed_in": "r²SCAN", "starting_structure": "a measured one from the Crystallography Open Database"}, "values": {"host_band_gap_eV": 5.06, "stable_charges": [1, 0, -1, -2], "further_charges_may_be_stable": true, "transition_levels": [{"charges": "+1/0", "above_valence_band_eV": 1.74, "below_conduction_band_eV": 3.32}, {"charges": "0/-1", "above_valence_band_eV": 2.4, "below_conduction_band_eV": 2.65}, {"charges": "-1/-2", "above_valence_band_eV": 4.37, "below_conduction_band_eV": 0.69}]}, "ground_state": {"method": "r²SCAN", "program": "our DFT code", "energy_above_hull_meV_per_atom": 0, "magnetic_order": "none"}, "notes_on_the_results": {"notes": ["Charges from +3 to −3 were calculated, in a supercell of 80 atoms whose images lie 9.7 Å apart. There, at one mean-value k-point, away from Γ, VASP relaxed 20 defect structures with PBEsol, and then, with r²SCAN, the best at each charge that the defect held. A relaxation stops, often at its first step in the second functional, once it is predicted to gain under 4 meV more in the first or 8 meV in the second, and that gain is counted. One that runs out of steps may have up to 50 meV left. The size correction (after Kumagai and Oba) uses a static permittivity of 7.7 to 8.7 by axis. Of three sites it is on the one that is lowest at a charge of +3, by 0.14 and 0.29 eV in PBEsol. Its other charges were started only there, and on another site its levels may differ. Of the five sites that N has, only three were calculated.", "VASP then ran HSE06 on five of the defect's structures and on the perfect cell, with the atoms held. Those are the states that were stable in r²SCAN or might become so, and the hybrid hasn't tested any other charge. The valence-band top is the perfect cell's highest level, moved by r²SCAN's step from its k-point to the true top, and the gap of 5.1 eV is HSE06's by our DFT code.", "As the Fermi level rises through the gap, the defect's charge seems to go from +1 to 0, then −1, then −2. (+1/0) lies 1.74 eV above the valence-band top and 3.32 eV below the conduction-band bottom. (0/−1) lies 2.40 eV above the valence-band top and 2.65 eV below the conduction-band bottom. (−1/−2) lies 4.37 eV above the valence-band top and 0.69 eV below the conduction-band bottom.", "Counting from the valence-band top, the study from r²SCAN's energies, in the same gap, has (+1/0) at 1.83 eV; (0/−1) at 2.54 eV; (−1/−2) at 4.16 eV.", "At a charge of +1, its 2 nearest P (at first 1.56 Å away) move about 0.1 Å inwards. At a charge of 0, with one unpaired electron and 58% of the atoms' spin on two P, its 2 nearest P (at first 1.56 Å away) move by under 0.05 Å on average. At a charge of −1, its 2 nearest P (at first 1.56 Å away) move by up to 0.2 Å outwards and 0.1 Å inwards. At a charge of −2, with one unpaired electron and 62% of the atoms' spin on one P, one P atom nearby moves 1.0 Å, and then has 2 N at 1.63 to 1.79 Å.", "The study in r²SCAN has these doubts, which the hybrid hasn't tested. A separate search, for the crystal's doping limits, found this defect lower, with a formation energy at the valence-band top of 4.10 eV at a charge of −1, 8.64 eV at −2, 13.10 eV at −3 and 16.87 eV at −4, though perhaps on another site. So a stable charge or a level may be missing or wrong here.", "In the study in r²SCAN, the last electron at a charge of −2 is bound hardly more deeply, if at all, than one that traps itself in the perfect crystal, which gains 0.84 eV with its self-interaction avoided. So it may belong or pass to the host, and that charge may not be stable. HSE06 often makes so wide a gap too narrow, by a few tenths of an eV or, in the widest, by over 2 eV, so levels may lie further from one edge or both than is given, and one just inside the true gap may be missed.", "The remaining notes are on the crystal's structure and ground state.", "The crystal's relaxation began in space group Cc with 16 atoms in the primitive cell, and ended within 0.03 Å of the higher symmetry of space group C2/c."]}, "run_times": {"this_property": ["Our DFT code, r²SCAN single point (16 atoms, 50 k-points): 17 s on 4 vCPUs (Intel Xeon).", "Our DFT code, r²SCAN single point (16 atoms, 192 k-points): 9 s on 16 vCPUs (AMD EPYC).", "Our DFT code, HSE06 single point with band energies (16 atoms, 30 k-points, bands at 2 k-points): 54 s on 16 vCPUs (AMD EPYC).", "Our DFT code, r²SCAN single point with band energies (16 atoms, 120 k-points, bands at 4 k-points): 15 s on 4 vCPUs (AMD EPYC).", "Our DFT code, r²SCAN DFPT Γ-point phonons, permittivity and Born charges with their ground state (16 atoms, 50 k-points, further k-points of its own for the field's response): 37 s on 16 vCPUs (AMD EPYC).", "pydefect, finite-size charge corrections, 25 runs: 2 to 3 s each on 4 vCPUs, summing to 66 s.", "Its runs, timed or not, include those on the perfect crystal, and the semilocal search for the defect's structures."]}}